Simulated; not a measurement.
{"formula": "Nb5Pt4Au", "space_group": "P4/mmm", "property": "Bader charges", "method": {"name": "r²SCAN, with Bader's analysis of the density", "program": "our DFT code", "known_error": "In our tests on over 100 crystals, our DFT code's and VASP's mean charges of an element differed by 0.01 e in the median, and by about 0.3 e at most, in perchlorates, where our DFT code's match a calculation with all the electrons."}, "notes": ["Sites are numbered by element in the order of the structure's list, and are given only where an element's atoms differ by 0.05 e or more.", "A Bader charge is not an oxidation state: in a salt it's usually smaller, and in an alloy it also counts how the atoms share the space.", "Our own script averages the atoms' charges, and gives any maximum of the density on a bond between two like atoms of a non-metal or metalloid to those atoms.", "Electrons between the atoms, as in an electride, count as an atom's unless the density has a maximum there.", "The values leave out spin–orbit coupling."], "structure": {"cell": {"a": 2.813, "c": 20.711}, "sites": [["Nb", "1a", 0, 0, 0], ["Nb", "2g", 0, 0, 0.1979], ["Nb", "2g", 0, 0, 0.3951], ["Pt", "2h", 0.5, 0.5, 0.0991], ["Pt", "2h", 0.5, 0.5, 0.297], ["Au", "1d", 0.5, 0.5, 0.5]], "relaxed_in": "r²SCAN", "starting_structure": "a calculated one from the Alexandria database"}, "values": {"mean_charges_e": {"Nb": 1.1, "Pt": -1.13, "Au": -0.96}, "charges_of_unlike_sites_e": {"Nb1": 1.13, "Nb2": 1.13, "Nb3": 1.04}, "mean_basin_volumes_Å3": {"Nb": 13.5, "Pt": 19.1, "Au": 19.8}}, "ground_state": {"method": "r²SCAN", "program": "our DFT code", "energy_above_hull_meV_per_atom": 11, "magnetic_order": "none"}, "run_times": {"this_property": ["Our DFT code, r²SCAN single point with Bader charges (10 atoms, 676 k-points): 33 s on 4 vCPUs (AMD EPYC)."]}}